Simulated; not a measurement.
{"conductor": "Ti (hcp)", "boundary": "(31-43) twin boundary", "disorientation_deg": 56, "series": ["The resistance of grain boundaries in Ti (hcp): twins by 180° about the boundary's normal", "The resistance of the (31-43) twin boundary in hcp conductors"], "method": "Landauer transmission at zero bias between two semi-infinite perfect crystals, from plane-wave PAW DFT in our DFT code, in r²SCAN, PBEsol and LDA, all on one structure. The junction's potential comes from a slab of 168 atoms, with about 15 Å or more of each crystal, k-points that span 38 Å or more, a Gaussian smearing of 0.1 eV and no search for lower electronic states. Each crystal's potential comes from a bulk run of its own. The plane waves fade out smoothly around 360 eV in r²SCAN, 330 eV in PBEsol and 360 eV in LDA. The conductance per area, G, is averaged over the electrons' energies at 300 K, with the atoms at rest, and is summed over 467 inequivalent k-points in r²SCAN, which the program refined. With G₁ and G₂ the perfect crystals' ballistic conductances, the specific resistance is 1/G − (1/G₁ + 1/G₂)/2, a formula that takes the arriving electrons' directions to be randomised. G is both spins' sum, as if they mixed freely in the crystals. 1 fΩ m² is 10⁻¹⁵ Ω m². In r²SCAN, PBEsol and LDA we left out the program's second self-consistent run, at 300 K and on refined k-points.", "structure_found_by": "The clean boundary is flat, ordered and at 0 K. 2,665 trials on interatomic potentials, ranked by the learned potential PET-MAD, proposed its forms. r²SCAN relaxed the best in a periodic bicrystal, whose boundaries are about 13 Å apart, and this is the lowest that ended soundly, or the simplest that ties with it. It was then set between two perfect crystals at r²SCAN's lattice, which were held at the offset of that bicrystal's grains, and r²SCAN relaxed the 25 Å between them again, in a slab with about 7 Å or more of each.", "tests": "On 15 ordered grain boundaries in 11 conductors, 25 Å of each crystal in the slab changed the resistance by at most 0.5%. Relaxing a region about 10 Å thicker around each of those boundaries changed its resistance by at most 2%. As a second code, SIESTA with TBtrans repeated 200 of our smaller ordered boundaries in PBEsol, on the same structures and by the same formula. Of those, 95 had a guest, and 183 were drawn at random. It gave no result on 2 more. Our DFT code's whole resistance differed from SIESTA's by a median 1.3%, and by at most 20%.", "lab_check": "This method missed its lab check. As a share of what measured polycrystals show for each boundary crossed, which is itself uncertain by up to twofold, the median resistance of clean coincidence boundaries was about 90% in Al, 20% in Cu and 20% in Ni. Against less certain measurements it was about 50% in Au and 80% in Mo. Aluminium's coherent twin resisted 9 times as much as in its one measurement, in each of two programs. Earlier studies by this method missed too, as real boundaries in bulk metals resisted more than the calculated ones.", "doubts": ["Some of these results are doubtful; see the notes after them."], "results": {"r²SCAN": {"specific_resistance_fOhm_m2": 3.22, "conductance_per_fOhm_m2": 0.2062, "perfect_crystal's_ballistic_conductance_per_fOhm_m2": 0.612, "percent_of_channels_reflected": 66.3, "specific_resistance_by_spin_fOhm_m2": {"up": 6.43, "down": 6.43}, "program's_estimate_of_the_k_sum's_error_in_the_conductance_percent": 0.8}, "PBEsol": {"specific_resistance_fOhm_m2": 2.75, "conductance_per_fOhm_m2": 0.2315, "perfect_crystal's_ballistic_conductance_per_fOhm_m2": 0.639, "percent_of_channels_reflected": 63.8, "specific_resistance_by_spin_fOhm_m2": {"up": 5.5, "down": 5.5}, "program's_estimate_of_the_k_sum's_error_in_the_conductance_percent": 0.8}, "LDA": {"specific_resistance_fOhm_m2": 2.72, "conductance_per_fOhm_m2": 0.2343, "perfect_crystal's_ballistic_conductance_per_fOhm_m2": 0.645, "percent_of_channels_reflected": 63.7, "specific_resistance_by_spin_fOhm_m2": {"up": 5.45, "down": 5.45}, "program's_estimate_of_the_k_sum's_error_in_the_conductance_percent": 0.8}}, "range_across_methods_as_percent_of_their_mean": 17.2, "resistivity_that_one_such_boundary_across_a_line_every_10_nm_would_add_uOhm_cm": {"r²SCAN": 32.2, "PBEsol": 27.5, "LDA": 27.2}, "copper_calculated_likewise": {"boundary": "Σ5 (210)[001] symmetric tilt boundary", "specific_resistance_fOhm_m2": {"r²SCAN": 0.142, "PBEsol": 0.14, "LAK": 0.146}, "this_boundary's_over_that": {"r²SCAN": 23, "PBEsol": 20}}, "the_boundary": {"about": "In r²SCAN, for the clean boundary in the periodic bicrystal. A bond joins atoms within 3.52 Å. An atom is disturbed if its neighbours lie, as a root mean square, over a tenth of the shortest bond from their places in either grain. The grains are distorted even in their middles, so the bicrystal's two boundaries interact. ", "lattice_constants_A": [2.936, 2.936, 4.638], "energy_J_m2": 0.69, "excess_volume_A3_per_A2": 0.17, "repeat's_area_A2": 54.0, "the_boundary's_plane_is": "a glide plane", "disturbed_atoms_per_nm2": 44.5, "net_bonds_missing_per_nm2": 1.9, "shortest_distances_A": {"bicrystal": {"Ti–Ti": 2.62}, "bulk": {"Ti–Ti": 2.87}}}, "its_electrons": {"method": "r²SCAN", "percent_reflected_at_0.15_eV_below_the_Fermi_level_at_it_and_0.15_eV_above": [62, 66, 70], "least_and_most_moment_muB": {"Ti": [-0.92, 0.92]}}, "structure": {"repeat_in_the_plane_A": [[5.4893, 0.0, 0.0], [1.5642, 9.8302, 0.0]], "lower_crystal": {"fills_the_heights_below_A": 0.726, "vectors_A": [[5.4893, 0.0, 0.0], [1.5642, 9.8302, 0.0], [-0.785, 2.7551, 0.6416]], "atoms_A": [["Ti", 2.348, 9.266, 4.843], ["Ti", 1.173, 7.044, 6.233]]}, "atoms_between_A": [["Ti", 3.129, 2.567, 0.984], ["Ti", 5.093, 4.664, 1.088], ["Ti", 2.345, 5.315, 1.643], ["Ti", 4.298, 7.409, 1.746], ["Ti", 1.558, 8.078, 2.263], ["Ti", 1.959, 0.347, 2.378], ["Ti", 4.698, 1.004, 2.932], ["Ti", 1.173, 3.09, 3.026], ["Ti", 3.921, 3.751, 3.534], ["Ti", 5.871, 5.863, 3.667], ["Ti", 3.12, 6.517, 4.223], ["Ti", 5.099, 8.603, 4.291], ["Ti", 2.349, 9.251, 4.831], ["Ti", 2.724, 1.534, 4.973], ["Ti", 5.457, 2.215, 5.477], ["Ti", 1.993, 4.264, 5.56], ["Ti", 4.733, 4.924, 6.122], ["Ti", 1.14, 7.035, 6.283], ["Ti", 3.901, 7.751, 6.72], ["Ti", 4.348, -0.003, 6.84], ["Ti", 1.57, 0.64, 7.474], ["Ti", 3.521, 2.719, 7.59], ["Ti", 0.782, 3.383, 7.986], ["Ti", 2.755, 5.506, 8.047], ["Ti", 1.95, 8.171, 8.775], ["Ti", 5.433, 6.15, 8.859], ["Ti", 4.667, 8.873, 9.189], ["Ti", 5.047, 1.129, 9.498], ["Ti", 4.47, 3.811, 10.077], ["Ti", 2.294, 1.882, 10.089], ["Ti", 1.721, 4.568, 10.433], ["Ti", 3.199, 6.739, 11.019], ["Ti", 5.977, 7.724, 11.152], ["Ti", 2.809, 9.378, 11.276], ["Ti", 4.103, 0.683, 12.228], ["Ti", 5.261, 5.417, 12.253], ["Ti", 0.615, 2.723, 12.351], ["Ti", 3.304, 3.45, 12.46], ["Ti", 1.341, 8.365, 13.542], ["Ti", 4.141, 7.639, 13.652], ["Ti", 1.734, 0.502, 13.749], ["Ti", 2.14, 5.598, 13.774], ["Ti", 4.771, 4.463, 14.726], ["Ti", 2.45, 2.808, 14.85], ["Ti", 5.162, 1.824, 14.983], ["Ti", 5.248, 9.483, 15.569], ["Ti", 5.82, 6.797, 15.913], ["Ti", 2.508, 8.726, 15.925], ["Ti", 3.085, 6.044, 16.504], ["Ti", 1.14, 3.958, 16.813], ["Ti", 1.906, 1.235, 17.143], ["Ti", 3.913, 3.256, 17.227], ["Ti", 4.718, 0.591, 17.955], ["Ti", 4.309, 8.298, 18.016], ["Ti", 1.558, 7.634, 18.412], ["Ti", 5.097, 5.555, 18.528], ["Ti", 2.385, 4.912, 19.162], ["Ti", 5.863, 2.836, 19.282], ["Ti", 3.103, 2.12, 19.719], ["Ti", 1.207, 0.009, 19.88], ["Ti", 5.519, 9.179, 20.442], ["Ti", 3.494, 7.13, 20.525], ["Ti", 6.25, 6.449, 21.029], ["Ti", 4.311, 4.336, 21.171], ["Ti", 1.572, 3.688, 21.711], ["Ti", 5.083, 1.601, 21.779], ["Ti", 2.345, 0.948, 22.335], ["Ti", 1.958, 8.666, 22.468], ["Ti", 4.699, 8.006, 22.976], ["Ti", 2.736, 5.919, 23.07], ["Ti", 5.485, 5.262, 23.624], ["Ti", 3.521, 3.162, 23.739], ["Ti", 0.771, 2.494, 24.256], ["Ti", 4.308, 0.4, 24.359], ["Ti", 3.131, 9.579, 24.914], ["Ti", 6.656, 7.483, 25.018]], "upper_crystal": {"fills_the_heights_above_A": 25.276, "vectors_A": [[-5.4893, 0.0, 0.0], [-1.5642, -9.8302, 0.0], [0.785, -2.7551, 0.6416]], "atoms_A": [["Ti", 4.706, 0.564, 17.844], ["Ti", 5.88, 2.786, 19.234]]}}, "notes_on_the_results": {"doubts": ["The bicrystal in which it was searched was distorted even in its grains' middles, so thicker grains may have another form.", "In r²SCAN, PBEsol and LDA: the program warned of uncompensated moments.", "In PBEsol and LDA: the program warned of lost moment."]}, "run_times": ["r²SCAN relaxation between two leads, in our DFT code (120 atoms): 57 s on one H100.", "r²SCAN transmission in our DFT code (168 atoms): 428 s on one H100.", "PBEsol transmission in our DFT code (168 atoms): 337 s on one H100.", "LDA transmission in our DFT code (168 atoms): 367 s on one H100."]}